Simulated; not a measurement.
{"formula": "WTe2", "space_group": "Pmn2_1", "property": "the optical frequencies, with the atoms that move in each", "method": {"name": "lattice dynamics at Γ, starting from the crystal as relaxed in r²SCAN0", "program": "our DFT code", "as_run": ["Our DFT code calculated the vibrations at Γ by perturbation theory in r²SCAN0, for the relaxed crystal. The force constants come from a coarser k-mesh than usual, on which soft polar vibrations come out too soft."], "in_general": "The harmonic frequencies at the zone centre of the primitive cell are calculated in the ground state's own method and magnetic order, for a metal or an insulator. They leave out the longitudinal shift, anharmonicity and the rest of the zone, so they can't show that a crystal is stable. Against 15 or more crystals' measurements, r²SCAN's and HSE06's highest frequency was typically 2 or 3% off, more if soft. Our DFT code gives the force constants, or VASP the forces on displaced atoms, from which our own scripts take them. The scripts impose the crystal's symmetry and the acoustic sum rule, and find the modes."}, "caution": "Some of these results are doubtful; see the notes after them.", "values": {"lowest_optical_vibration_at_Γ_in_cm⁻¹": null, "highest_vibration_at_Γ_without_the_longitudinal_shift_in_cm⁻¹": null}, "structure": {"cell": {"a": 3.483, "b": 6.276, "c": 15.159}, "sites": [["W", "2a", 0, 0.0696, 0], ["W", "2a", 0, 0.5732, 0.4877], ["Te", "2a", 0, 0.1788, 0.3982], ["Te", "2a", 0, 0.3304, 0.8587], ["Te", "2a", 0, 0.6753, 0.0894], ["Te", "2a", 0, 0.8339, 0.629]], "relaxed_in": "r²SCAN0", "starting_structure": "a calculated one from the Materials Project"}, "notes_on_the_results": {"notes": ["Our DFT code calculated the vibrations at Γ by perturbation theory in r²SCAN0, for the relaxed crystal. The force constants come from a coarser k-mesh than usual, on which soft polar vibrations come out too soft.", "This tool's values are printed only as calculated, and are too unsure to count as results. It has a soft vibration that may be polar, which may need a finer k-mesh than is used for a cell of this size.", "Optical vibrations at Γ in cm⁻¹, each with the element that has the largest share of its kinetic energy: 3 (58% Te), 13 (58% Te), 18 (58% Te), 85 (52% W), 85 (52% W), 90 (84% Te), 92 (84% Te), 115 (100% Te), 115 (99% Te), 120 (93% Te), 120 (92% Te), 127 (84% Te), 128 (83% Te), 135 (95% Te), 137 (95% Te), 142 (83% Te), 143 (96% Te), 144 (83% Te), 144 (95% Te), 157 (53% Te), 158 (52% Te), 166 (51% W), 166 (50% W), 173 (87% Te), 174 (87% Te), 186 (58% Te), 186 (58% Te), 228 (75% W), 229 (77% W), 232 (75% W), 233 (73% W), 255 (52% W), 255 (52% W).", "The lowest frequency is too near zero to tell whether the crystal would distort, since for such a vibration a real one under 20 cm⁻¹ can't be told from an imaginary one.", "Each element's frequency in cm⁻¹, if one of its atoms moved in every primitive cell, all in step, with the other atoms held, as a root mean square over sites and directions: W 169 and Te 140. That leaves out the forces between an atom and its own copies, the nearest 3.5 Å away, so an atom that moved alone could be far faster. The root mean square of all the frequencies at Γ, with the three acoustic ones as zero, is 150 cm⁻¹."]}, "run_times": {"this_calculation": ["Our DFT code, r²SCAN0 DFPT Γ-point phonons with their ground state (12 atoms, 18 k-points): 53 min on 16 vCPUs (Intel Xeon)."]}}